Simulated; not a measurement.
{"formula": "Cs2KTlO3", "space_group": "C2/m", "property": "refractive index and optical absorption", "method": {"name": "r²SCAN+rVV10 by independent particles, moved to HSE06's gap, without excitons, local fields, phonons or spin–orbit coupling", "program": "dft", "known_error": "In our tests on 54 crystals with direct gaps over 1.2 eV, it missed the refractive index measured below the gap by 3% on average, while Abbe numbers were about a quarter too high, and absorption near the edge was often only half the measured."}, "notes": ["If p, d or f levels of Tl form a band edge, spin–orbit coupling mixes them, which can shrink the spread between polarisations.", "The onsets share the error of HSE06's gap. In our tests on 150 semiconductors to which it gave 1 to 4 eV, HSE06 missed the measured gap by 0.3 eV on average, and was up to about 1 eV too narrow in ionic ones.", "The remaining notes are on the crystal's structure and ground state.", "The gap in r²SCAN+rVV10 is typically 20 to 30% too narrow, by our tests."], "values": {"refractive_index_at_long_wavelengths": 1.9, "electronic_permittivity": 3.61, "refractive_index_at_589_nm": 1.98, "refractive_index_at_589_nm_by_polarisation": {"at 39° from a": 1.91, "along b": 2.02, "at 51° from c": 2.02}, "birefringence_at_long_wavelengths": 0.095, "birefringence_at_589_nm": 0.116, "abbe_number": 12, "onset_of_direct_absorption_at_1_per_μm_eV": 3.06, "onset_above_band_gap_eV": 0.07, "onset_of_direct_absorption_at_10_per_μm_eV": 3.48, "direct_absorption_at_589_nm_per_μm": 0, "efficiency_of_an_ideal_solar_cell_0.5_μm_thick_by_direct_absorption_percent": 3.7}, "structure": {"cell": {"a": 7.121, "b": 11.52, "c": 8.081, "beta": 101.56}, "sites": [["Cs", "4g", 0, 0.2132, 0], ["Cs", "4i", 0.1494, 0, 0.3551], ["K", "4h", 0, 0.2797, 0.5], ["Tl", "4i", 0.3636, 0, 0.8144], ["O", "4i", 0.3223, 0, 0.0802], ["O", "8j", 0.2439, 0.1525, 0.6892]], "relaxed_in": "r²SCAN+rVV10", "starting_structure": "a calculated one, made by putting other elements into a structure from the Materials Project or the Crystallography Open Database and relaxing it with the learned potential PET-OMat"}, "ground_state": {"method": "r²SCAN+rVV10", "program": "dft", "energy_above_hull_meV_per_atom": 23, "magnetic_order": "none"}, "notes_on_the_results": {"notes": ["Every transition is moved up by 0.92 eV, which makes the least direct gap 3.05 eV, as in HSE06. The band gap in HSE06 is 2.99 eV, and without phonons nothing is absorbed between the two.", "The transition across r²SCAN+rVV10's least direct gap, at Γ, is allowed: its Kane energy 2|p|²/m is 1.54 eV, as a mean over polarisations. That is summed over the 2 transitions within about 0.03 eV of the lowest.", "Some polarisation reaches 1 per μm at 3.05 eV, and at 3.15 eV all of them do, a spread of 0.09 eV. The first polarisation lies nearly perpendicular to the ab plane and the last along a, 85° apart.", "Up to 10 eV, the mean ε₂, smoothed by 0.1 eV, has 5 peaks, of which the lowest in energy and the most prominent are 2.9 at 3.9 eV, 2.0 at 4.8 eV, 1.9 at 5.5 eV and 2.9 at 7.8 eV.", "Sunlight (AM1.5G) offers 1.9 mA/cm² above the band gap of 2.99 eV, of which a film 500 nm thick on a mirror, with no reflection at its front, absorbs 1.5 by direct transitions. With only the radiative loss of a perfect absorber with that gap, a film's efficiency would be 3.7%."]}, "run_times": {"this_property": ["HSE06 single point with band energies (14 atoms, 30 k-points, bands at 5 k-points): 24 s on 16 vCPUs (AMD EPYC).", "r²SCAN+rVV10 single point with independent-particle optics (14 atoms, 60 k-points, 30-point k-mesh for the optics, 119 bands, k·p interpolation between the k-points): 61 s on 4 vCPUs (Intel Xeon).", "r²SCAN+rVV10 single point with independent-particle optics (14 atoms, 60 k-points, 1 k-point for the optics, 24 empty bands): 39 s on 4 vCPUs (Intel Xeon).", "Together these used 13 vCPU-minutes."]}}